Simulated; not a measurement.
{"formula": "AgMg2GaTe4", "space_group": "I-42m", "property": "piezoelectric response", "method": {"name": "r²SCAN+rVV10, from the Berry phases and stresses of strained cells, the Born charges and the vibrations at Γ, at 0 K, with the response to a field in r²SCAN", "program": "dft", "known_error": "In our tests of r²SCAN on three crystals like wurtzite, d₃₃ was 2 to 20% from the measured one, and a soft crystal's coefficients, or those whose electrons' and atoms' parts largely cancel, can be much further off."}, "notes": ["The coefficients are the independent ones of one domain, in Voigt's notation, with x along a and y in the plane of a and b. e is for a held strain, and d for a free crystal.", "The values leave out spin–orbit coupling.", "The remaining notes are on the crystal's structure and ground state.", "r²SCAN+rVV10 puts Cu's and Ag's filled d levels too high, so such a compound's gap is typically 0.6 to 1.1 eV too narrow, and can close.", "With spin–orbit coupling a gap in r²SCAN+rVV10 is usually too narrow, so it needn't be nearer the real one than the gap without."], "caution": "Some of these results are doubtful; see the notes after them.", "values": {"largest_longitudinal_e_C_per_m2": 0.1, "largest_longitudinal_d_pC_per_N": 2.6, "largest_shear_d_pC_per_N": 5.4, "size_of_hydrostatic_d_pC_per_N": 0.0, "largest_longitudinal_g_mV_m_per_N": 32.8, "largest_thickness_coupling_k2_percent": 0.2, "largest_shear_thickness_coupling_k2_percent": 0.7, "largest_clamped_film_e31f_C_per_m2": 0.11, "largest_harvesting_figure_GPa": 0.2, "e_C_per_m2": {"e14": -0.11, "e36": -0.06}, "d_pC_per_N": {"d14": -5.4, "d36": -2.7}, "elastic_constants_GPa": {"C11": 55.5, "C12": 37.2, "C13": 37.2, "C33": 53.7, "C44": 19.7, "C66": 21.1}}, "structure": {"cell": {"a": 6.403, "c": 12.398}, "sites": [["Ag", "2a", 0, 0, 0], ["Mg", "4d", 0, 0.5, 0.25], ["Ga", "2b", 0, 0, 0.5], ["Te", "8i", 0.2383, 0.2383, 0.3792]], "relaxed_in": "r²SCAN+rVV10", "starting_structure": "a calculated one from the Alexandria database"}, "ground_state": {"method": "r²SCAN+rVV10", "program": "dft", "energy_above_hull_meV_per_atom": 15, "magnetic_order": "none"}, "notes_on_the_results": {"notes": ["The longitudinal e is largest in size along (x, y, z) = (0.58, 0.58, 0.58), at −0.10 C/m². Of that, +0.56 comes from the electrons with the atoms held, and −0.66 from the atoms' shifts.", "A plate's most nearly longitudinal thickness vibration has a coupling k² of up to 0.2%, with the plate's normal along (x, y, z) = (0.58, 0.58, 0.58). Along it, the static permittivity with the cell held is 8.9, and the stiffness against stretching is 70 GPa. A shear thickness vibration's k² is up to 0.7%, with the normal along the lattice's [110]. Its motion is along (x, y, z) = (0.00, 0.00, 1.00), with an e of 0.11 C/m² in size and a stiffness at zero field of 19.7 GPa. The static permittivity along that normal is 8.9.", "In a film that its substrate holds in the plane, the transverse coefficient e₃₁,f, which is the charge on its faces for a stretch in the plane, is up to 0.11 C/m² in size, with the film's normal along (x, y, z) = (0.56, 0.56, 0.61). With that normal, e₃₁,f is +0.11 C/m² for a stretch along (x, y, z) = (−0.43, −0.43, 0.80), against +0.08 for one across that. Of the +0.11, −0.50 comes from the electrons with the atoms held, and +0.61 from the atoms' shifts. The harvesting figure e₃₁,f²/ε is up to 0.2 GPa, with the normal along (x, y, z) = (0.56, 0.56, 0.61), where the film's relative permittivity is 8.9.", "In size, the largest longitudinal d is 2.6 pC/N, along (x, y, z) = (0.58, 0.58, 0.58). The largest voltage coefficient g of a plate with electrodes on its faces, which is d over the free crystal's permittivity, both along its normal, is 32.8 mV m/N, along (x, y, z) = (0.58, 0.58, 0.58). The largest shear coefficient of any cut is 5.4 pC/N in size, with the field along a, and the shear in the plane normal to the field. The crystal isn't polar, so an equal pressure on all sides gives no polarisation.", "The electrons' and the atoms' parts largely cancel, so e and the figures that follow from it are rough."]}, "run_times": {"this_property": ["r²SCAN+rVV10 finite-difference Γ-point phonons with their ground state (8 atoms, 75 k-points): 54 s on 16 vCPUs (AMD EPYC).", "r²SCAN DFPT permittivity and Born charges with their ground state (8 atoms, 75 k-points, 7×7×7 k-mesh for the density and further k-points of its own for the field's response): 56 s on 16 vCPUs (AMD EPYC).", "r²SCAN+rVV10 single point with Berry-phase polarisation, 5 runs (8 atoms, 5×5×5 k-mesh): 51 to 95 s each on 4 vCPUs (AMD EPYC), summing to 5.8 min.", "Together these used 52 vCPU-minutes."]}}